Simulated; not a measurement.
{"formula": "Sr2Rh2P", "space_group": "C2/c", "property": "relaxed structure and formation energy", "method": {"name": "r²SCAN", "program": "dft", "known_error": "On compounds other than oxides and halides in our tests, it missed measured formation enthalpies by 0.06 eV per atom and volumes by 1.6% on average. Its competing phases and elements may have used any of our builds. Put on one zero, their energies agreed within 0.13 meV per atom in nine of ten, but about one magnetic run in fifty ended in another state."}, "notes": ["A learned potential took the relaxation's first steps, and DFT finished it. No distortion of lower symmetry was looked for, except any that an order of spins or orbitals brings, so the crystal may be unstable against one.", "The hull is built from a list of measured and predicted phases of these elements, in the same method. Most of those were relaxed by a learned potential and then loosely by DFT, which in a few left the potential's cell as it was.", "In our tests the cohesive energies of 22 transition metals missed by 0.4 eV per atom on average, and a compound carries its elements' errors in proportion.", "The states at the Fermi level are averaged over about 0.1 eV.", "The formation energy is relative to fcc Sr (ferromagnetic in r²SCAN, unlike the real metal; the moments lower that metal by about 8 meV per Sr atom), fcc Rh and black P (measured enthalpies usually start from red P or else from white P, which lies higher).", "Our list of phases has no other structure of this formula, so none was compared."], "values": {"formation_energy_eV_per_atom": -0.753, "energy_above_hull_meV_per_atom": 36, "cohesive_energy_eV_per_atom": 4.32, "band_gap_eV": 0.0, "states_at_fermi_level_per_eV_per_atom": 0.1, "unenhanced_sommerfeld_coefficient_mJ_per_K2_per_mol_of_atoms": 0.24, "density_g_per_cm3": 6.21, "volume_Å3_per_atom": 22.02, "magnetic_order": "none", "dimensions_of_bonding": 3, "is_polar": false, "nearest_neighbours_Å": {"Rh–P": 2.34, "Sr–Rh": 3.07}, "neighbours": {"Sr": "6 Rh at 3.07 to 3.20 Å, 4 P at 3.28 to 3.80 Å and 5 Sr at 3.54 to 3.77 Å", "Rh": "2 P at 2.34 and 2.38 Å (108° apart), 2 Rh at 2.76 and 3.10 Å and 6 Sr at 3.07 to 3.20 Å", "P": "4 Rh (2 at 2.34 and 2 at 2.38 Å) and 8 Sr at 3.28 to 3.80 Å [distorted PRh₄Sr₈ icosahedron]"}, "lowest_mixture_of_other_formulas": [{"formula": "SrRhP", "space_group": "P2_13", "share_of_atoms": 0.6, "formation_energy_eV_per_atom": -1.155, "structure_is_by_analogy": true}, {"formula": "SrRh2", "space_group": "Fd-3m", "share_of_atoms": 0.225, "formation_energy_eV_per_atom": -0.278, "structure_is_from": "the Materials Project"}, {"formula": "Sr5Rh2", "space_group": "C2/c", "share_of_atoms": 0.175, "formation_energy_eV_per_atom": -0.195, "structure_is_from": "Alexandria"}], "energy_above_that_mixture_meV_per_atom": 36}, "structure": {"cell": {"a": 10.005, "b": 6.044, "c": 7.434, "beta": 101.54}, "sites": [["Sr", "8f", 0.1515, 0.1255, 0.1455], ["Rh", "8f", 0.1151, 0.3716, 0.5084], ["P", "4e", 0, 0.5759, 0.25]], "relaxed_in": "r²SCAN", "before_relaxation": {"source": "a calculated one from the Alexandria database", "space_group": "C2/c", "cell": {"a": 10.049, "b": 6.075, "c": 7.495, "beta": 101.21}, "sites": [["Sr", "8f", 0.1516, 0.1242, 0.1464], ["Rh", "8f", 0.1161, 0.3712, 0.5078], ["P", "4e", 0, 0.5762, 0.25]]}}, "notes_on_the_results": {"notes": ["Through its 4 P, Sr shares edges with 6 Sr, and corners with 16 Sr (Sr–P–Sr 66 to 175°). That count leaves out Rh.", "No lower state came from starting with parallel spins.", "It has no gap, as the valence and conduction bands overlap, by at least 0.40 eV."]}, "run_times": {"relaxation_and_ground_state": ["The learned potential PET-MAD, first guess at the structure, which DFT may not use (10 atoms): 18 s on 4 vCPUs (AMD EPYC).", "r²SCAN single point, 2 runs (10 atoms): 14 s (144 k-points, light settings) and 17 s (48 k-points, spin-polarised) on 4 vCPUs (AMD EPYC).", "r²SCAN single point, 3 runs (10 atoms): from 8 s (144 k-points, spin-polarised, light settings) to 13 s (480 k-points) on 16 vCPUs (AMD EPYC), summing to 30 s.", "r²SCAN relaxation (10 atoms, 192 k-points, 6 steps): 16 s on 16 vCPUs (AMD EPYC).", "r²SCAN single point with band energies (10 atoms, 192 k-points, bands at 298 k-points): 16 s on 16 vCPUs (AMD EPYC).", "r²SCAN single point with band energies, 2 runs (10 atoms, 192 k-points): 21 s (bands at 24 k-points) and 25 s (bands at 15 k-points) on 4 vCPUs (AMD EPYC).", "Together these used 23 vCPU-minutes."]}}